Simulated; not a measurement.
{"formula": "YRhGe", "space_group": "Pnma", "property": "plasma frequency and Fermi velocity", "method": {"name": "r²SCAN", "program": "The DFT code and BoltzTraP2 26.3.1", "known_error": "In our tests on 28 metals, its plasma frequencies missed the measured ones by 13% in the median and were mostly too high, most of all in the magnets Fe and FeSn, at 1.7 and 2.6 times the measured."}, "notes": ["BoltzTraP2 interpolated the bands from 168 irreducible k-points. The sums over the Fermi surface are at 300 K, without spin–orbit coupling. The plasma frequency is Drude's, unscreened. All electrons are taken to have one mean free path λ, which isn't calculated. Correlations that make electrons heavier are left out."], "values": {"plasma_frequency_eV": 3.04, "rms_fermi_velocity_1e5_m_per_s": 4.14, "resistivity_times_mean_free_path_1e-16_ohm_m2": 22.9, "lowest_plasma_frequency_eV": 2.58, "highest_plasma_frequency_eV": 3.5, "resistivity_times_mean_free_path_along_best_axis_1e-16_ohm_m2": 16.8, "resistivity_times_mean_free_path_along_worst_axis_1e-16_ohm_m2": 29.3}, "structure": {"cell": {"a": 6.93, "b": 4.294, "c": 7.541}, "sites": [["Y", "4c", 0.0024, 0.25, 0.1957], ["Rh", "4c", 0.1545, 0.25, 0.5679], ["Ge", "4c", 0.2901, 0.25, 0.896]], "relaxed_in": "r²SCAN", "starting_structure": "a calculated one from the Materials Project"}, "ground_state": {"method": "r²SCAN", "program": "dft", "energy_above_hull_meV_per_atom": 0, "magnetic_order": "none"}, "notes_on_the_results": {"notes": ["The plasma frequency is 3.50 eV along b, 2.99 along c and 2.58 along a, with a root mean square of 3.04.", "The resistivity times λ is 16.8 × 10⁻¹⁶ Ω m² along b, 27.0 along c and 29.3 along a, with a harmonic mean of 22.9."]}, "run_times": {"this_property": ["r²SCAN single point with band energies, 3 runs (12 atoms, 224 k-points): from 11 s (bands at 69 k-points) to 19 s (bands at 320 k-points) on 16 vCPUs (AMD EPYC), summing to 44 s.", "BoltzTraP2, band interpolation and Boltzmann transport, 2 runs (12 atoms, 8 bands): 3 s (69 irreducible k-points) and 3 s (168 irreducible k-points) on 4 vCPUs (AMD EPYC).", "Together these used 12 vCPU-minutes."]}}